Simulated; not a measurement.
{"step": "CH3CH(CH3)O* → CH3CHCH3* + O*", "face": "C54-TiSi₂(131)", "about": "Part of a network of reactions for the thermal atomic layer deposition of TiSi2 on itself. The slab was cut from the crystal at rev-vdW-DF2's lattice (a = 4.805, b = 8.267, c = 8.541 Å), and is 7.5 Å thick, with its lowest 50% of atoms held and Si and Ti outermost. In rev-vdW-DF2 its surface energy is 10% above that of the lowest face that was tried, (111), at chemical potentials midway between those of the film's equilibria with its two neighbouring solids. In rev-vdW-DF2's tests of this slab with Cl, CO and an adatom, a finer k-mesh than the energies' moved an energy of adsorption by up to 0.01 eV (0.8%), a wider cell (where the site was the same) by 0.008 eV (0.5%), and more held layers by 0.01 eV (0.7%), where the percentages are of those energies' mean size. By rev-vdW-DF2's static energies this ending would take up more Si even at the film's Si-poor limit, so a lone fragment here binds to a face that would probably be partly covered. The film is taken to be this form of the crystal, though it may grow in another, or be amorphous.", "method": "Plane-wave PAW DFT in our DFT code. rev-vdW-DF2 made the structures and vibrations, from starts that learned potentials proposed, and r²SCAN+rVV10, optB88-vdW and RPBE are single points on those structures. optB88-vdW is close kin to rev-vdW-DF2, so their agreement shows little, and RPBE has no dispersion, so it binds large fragments too weakly. A star marks what is adsorbed. Each fragment is alone in its cell on a clean face, where a film that grows is crowded and rough. Energies are electronic, with no zero-point energy unless they say so. The slab is Ti24Si48, with its lowest 36 atoms held, in a cell of 1.11 nm² by 25 Å, with a dipole correction. Its k-mesh is 2×2 shifted for structures and 3×3 shifted for energies, which are extrapolated from a Gaussian smearing of 0.2 eV. Each energy had a search for lower electronic states. rev-vdW-DF2's also tested for a magnet, and the other methods have spin only where it found one. Wavenumbers are with the slab held still, so by the reduced mass the stretch of a bond to one of its atoms is too low, by up to about half where that atom is much the lighter. Reactants and products are each at their lowest found, and apart, from runs that aren't among those timed here. Atoms count as bonded within 1.22 times the sum of their covalent radii plus 0.1 Å, and hollows of different stacking aren't told apart.", "search": "The learned potential PET-MAD began 18 scans and 40 guesses with the bonds half made, and refined the lowest, which it also tried at 24 other places. Another learned potential climbed from 32 copies of the lowest tops. DFT tried 3 of the lowest paths, and a lower one may exist. Moves between sites and conformers are taken to be faster than the step. One calculator jumped between all these structures, which is the likely cause of any warning on its trajectory's energy.", "known_errors": ["Against 15 barriers of small molecules on Ru, Rh, Ir and NiAl, derived from measurements (three are those of functionals that match molecular beams, one of them RPBE), the mean absolute error was 0.41 eV (46% of the mean size) in rev-vdW-DF2, 0.50 (55%) in r²SCAN+rVV10, 0.35 (39%) in optB88-vdW and 0.16 (18%) in RPBE. On average rev-vdW-DF2 put the 7 from the gas 0.56 eV (77%) too low, the 5 splittings on the surface 0.29 eV (31%) too low and the 3 recombinations 0.28 eV (22%) too high. In rev-vdW-DF2, 29 differences between them of over 0.2 eV (0.87 on average) were 58% off, and 86% had the right sign. So rev-vdW-DF2 missed our pass mark (0.2 eV and 25%, with differences under 50% off and 85% right in sign). RPBE met it. Trends between faces are barely tested. No measured case had a halogen, a precursor or a large ligand, or was on Mo or a silicide.", "A random 162 steps were searched again on PET-MAD alone, about three times as hard and from another seed. In rev-vdW-DF2 its top was over 0.1 eV lower (about 14% of a typical barrier) in 24, and that much higher in 11. Only 10 of the lower ones were converged saddles that lead to the products, and those were at most 0.5 eV lower.", "As a test of the program alone, VASP made r²SCAN+rVV10 single points on the same structures for 1099 steps of smaller fragments without spin. Its barriers differed from our DFT code's by a mean 0.004 eV (0.6% of their mean size), and by at most 0.03."], "outcome": "The top is a saddle that was converged on DFT's forces, with a negative curvature along its mode. DFT relaxations from its two sides gave the structures before and after it. Those could stop at 0.05 eV/Å, so either may be a shelf and no true minimum.", "top_above_the_reactants_eV": {"rev-vdW-DF2": 1.04, "r²SCAN+rVV10": 0.93, "optB88-vdW": 1.03, "RPBE": 1.34, "range": "0.41 eV, 38% of their mean size (0.11 eV without RPBE)"}, "reaction_energy_eV": {"rev-vdW-DF2": -0.91, "r²SCAN+rVV10": -1.08, "optB88-vdW": -0.9, "RPBE": -0.53, "range": "0.55 eV, 64% of their mean size (0.18 eV without RPBE)", "signs": "agree"}, "rates": {"about": "By transition-state theory, at kT/h over the highest in free energy of the top and the two sides, with no tunnelling, diffusion or count of equivalent paths. Where two fragments meet, a constant is per site, and is to be multiplied by both coverages. The adsorbate's atoms vibrate harmonically on a rigid slab, with imaginary modes and those under 50 cm⁻¹ raised to that, which understates the entropy of what is loosely bound.", "°C": [200, 300, 400], "forward": {"rev-vdW-DF2_zero_point_change_to_the_top_eV": -0.14, "rev-vdW-DF2_prefactor_over_the_top_at_300_°C_per_s": "4.4e+12", "log10_rate_constant_per_s": {"rev-vdW-DF2": [3.0, 4.7, 6.0], "r²SCAN+rVV10": [4.1, 5.6, 6.7], "optB88-vdW": [3.0, 4.8, 6.0], "RPBE": [-0.2, 2.1, 3.7], "range": [4.3, 3.5, 3.0], "range_without_RPBE": [1.1, 0.9, 0.7]}}, "backward": {"rev-vdW-DF2_zero_point_change_to_the_top_eV": -0.08, "rev-vdW-DF2_prefactor_over_the_top_at_300_°C_per_s": "6.0e+13", "log10_rate_constant_per_s": {"rev-vdW-DF2": [-6.2, -2.6, -0.1], "r²SCAN+rVV10": [-6.9, -3.2, -0.6], "optB88-vdW": [-6.0, -2.5, 0.0], "RPBE": [-5.3, -1.9, 0.5], "range": [1.6, 1.3, 1.1], "range_without_RPBE": [0.9, 0.7, 0.6]}}}, "in_rev-vdW-DF2": {"apart": {"CH3CH(CH3)O*": "O to 1 Ti", "CH3CHCH3*": "C to 1 Ti; C to 1 Si", "O*": "O to 1 Si and 2 Ti"}, "along_the_path": {"before": {"eV_against_the_top_on_the_structures_mesh": -0.59, "parting_C5–O11_Å": 1.48, "bonded": "O to 1 Si and 2 Ti"}, "top": {"eV_against_the_top_on_the_structures_mesh": 0.0, "parting_C5–O11_Å": 2.18, "bonded": "O to 1 Si and 2 Ti"}, "after": {"eV_against_the_top_on_the_structures_mesh": -0.2, "parting_C5–O11_Å": 3.13, "bonded": "C to 1 Ti; H to 1 Ti (×2); O to 1 Si and 2 Ti"}}, "at_the_top": {"bonds_to_the_slab_Å": {"O11–Si(s)": [1.71], "O11–Ti(s)": [2.05, 2.17]}, "own_bonds_Å": {"C1–C5": 1.46, "C5–C7": 1.48}, "bader_charge_e": -1.23, "bader_charges_e": {"C1": 0.0, "C5": 0.05, "C7": -0.02, "O11": -1.4}, "work_function_eV": {"clean": 4.38, "with_it": 3.7}, "d_band_centre_of_the_bonded_atoms_when_clean_eV": 1.09, "moment_of_the_cell_μB": 0.39, "largest_move_of_a_slab_atom_Å": 0.24, "wavenumbers_cm-1": "95i 46 67 84 157 190 239 286 329 363 401 575 694 889 911 916 993 1137 1138 1300 1329 1366 1390 1410 1423 1450 2595 2672 2900 2924 2938 3028 3102", "structure_Å": "C1 0.00 0.00 3.23; H2 -0.89 -0.16 3.86; H3 -0.26 -0.52 2.26; H4 0.86 -0.54 3.66; C5 0.27 1.42 2.98; H6 1.26 1.82 3.17; C7 -0.84 2.35 2.73; H8 -1.53 2.46 3.58; H9 -1.52 1.95 1.92; H10 -0.50 3.37 2.47; O11 0.72 1.39 0.85; Ti(s) 0.25 -0.03 -0.56; Ti(s) -0.63 2.82 -0.05; Si(s) 2.01 1.88 -0.16"}}, "run_times": ["a search for a fragment's poses with the learned potential PET-MAD (83 atoms): 411 s on 16 vCPUs (AMD EPYC).", "a search for a step's saddles with the learned potential PET-MAD (83 atoms): 1,843 s on 16 vCPUs (AMD EPYC).", "rev-vdW-DF2 search for a saddle and its ends in our DFT code, with the learned potential PET-MAD choosing the steps, 2 runs (83 atoms): 552 to 866 s each on 16 vCPUs (AMD EPYC).", "rev-vdW-DF2 relaxation of a slab in our DFT code (72 atoms): 31 s on 16 vCPUs (AMD EPYC).", "rev-vdW-DF2 single point on a slab in our DFT code, with a search for lower electronic states, 3 runs (72 to 83 atoms): 14 to 375 s each on 16 vCPUs (AMD EPYC, Intel Xeon).", "r²SCAN+rVV10 single point on a slab in our DFT code, with a search for lower electronic states, 2 runs (72 to 83 atoms): 104 to 252 s each on 16 vCPUs (AMD EPYC).", "optB88-vdW single point on a slab in our DFT code, with a search for lower electronic states, 2 runs (72 to 83 atoms): 31 to 336 s each on 16 vCPUs (AMD EPYC, Intel Xeon).", "RPBE single point on a slab in our DFT code, with a search for lower electronic states, 2 runs (72 to 83 atoms): 40 to 145 s each on 16 vCPUs (AMD EPYC, Intel Xeon).", "searches for saddles and their ends with a learned potential, and not DFT (83 atoms): 18 s on one shared H100.", "rev-vdW-DF2 force constants of an adsorbate by finite differences in our DFT code, 2 runs (83 atoms): 393 to 905 s each on 16 vCPUs (Intel Xeon)."]}